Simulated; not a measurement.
{"formula": "NaCuHfSe2S", "space_group": "Cmcm", "property": "electric field gradients and quadrupole couplings", "method": {"name": "r²SCAN", "program": "dft", "known_error": "In our tests on 74 crystals, 83 quadrupole couplings of various elements lay typically 10% from the measured ones, and within 25% four times in five, though small ones can be far off."}, "notes": ["The gradients are for atoms at rest. Vzz is the tensor's principal value of largest size. A coupling is the size of eQVzz/h, for the isotope's tabulated quadrupole moment Q (Stone, IAEA, INDC(NDS)-0833, 2021).", "Spin–orbit coupling is left out, which can move the gradients at and beside Hf. In our tests it moved some heavy elements' by next to nothing, and Bi's in Bi₂Se₃ by over half.", "The remaining notes are on the crystal's structure and ground state.", "r²SCAN puts Cu's and Ag's filled d levels too high, so such a compound's gap is typically 0.6 to 1.1 eV too narrow, and can close."], "caution": "Some of these results are doubtful; see the notes after them.", "values": {"sites": {"Na": {"Vzz_1e21_V_per_m2": 0.127, "asymmetry": 0.47, "isotope": "23Na", "quadrupole_coupling_size_MHz": 0.32, "highest_NQR_line_MHz": 0.166}, "Cu": {"Vzz_1e21_V_per_m2": 1.67, "asymmetry": 0.31, "Vzz_axis": "along c", "isotope": "63Cu", "quadrupole_coupling_size_MHz": 8.9, "highest_NQR_line_MHz": 4.52}, "Hf": {"Vzz_1e21_V_per_m2": 6.12, "asymmetry": 0.69, "isotope": "177Hf", "quadrupole_coupling_size_MHz": 499, "highest_NQR_line_MHz": 101}, "Se": {"Vzz_1e21_V_per_m2": 6.68, "asymmetry": 0.27}, "S": {"Vzz_1e21_V_per_m2": 1.43, "asymmetry": 0.89, "isotope": "33S", "quadrupole_coupling_size_MHz": 2.41, "highest_NQR_line_MHz": 1.35}}}, "structure": {"cell": {"a": 3.785, "b": 13.438, "c": 9.831}, "sites": [["Na", "4c", 0, 0.2611, 0.25], ["Cu", "4c", 0, 0.5306, 0.25], ["Hf", "4a", 0, 0, 0], ["Se", "8f", 0, 0.3641, 0.5534], ["S", "4c", 0, 0.9318, 0.25]], "relaxed_in": "r²SCAN", "starting_structure": "a calculated one from the Open Quantum Materials Database"}, "ground_state": {"method": "r²SCAN", "program": "dft", "energy_above_hull_meV_per_atom": 13, "magnetic_order": "none"}, "notes_on_the_results": {"notes": ["By Löwdin's projections, Cu's d orbitals hold 9.75 electrons, and dxy + dx²−y² − (dxz + dyz)/2 − dz² is +0.04, with z along the axis of Vzz. These counts move charge from anions to cations, so they compare only between sites with like neighbours, and to about 0.03 electron. A positive imbalance makes Vzz more positive, but uneven p orbitals, which aren't counted, often outweigh it.", "Where the asymmetry is near 1, Vzz's sign and axis say little."]}, "run_times": {"this_property": ["r²SCAN single point with electric field gradients (12 atoms, 160 k-points): 32 s on 4 vCPUs (Intel Xeon).", "r²SCAN single point (12 atoms, 160 k-points): 42 s on 4 vCPUs (Intel Xeon).", "Together these used 4.9 vCPU-minutes."]}}